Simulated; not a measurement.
{"formula": "Tl2HgTcCl8", "space_group": "P-1", "property": "effective masses", "method": {"name": "r²SCAN+rVV10 without spin–orbit coupling or phonons, as the bare bands' conductivity masses, averaged over each edge's carriers at 300 K", "program": "The DFT code and BoltzTraP2 26.3.1"}, "notes": ["A carrier's mass is the harmonic mean over directions.", "The distance to the next band is the least at one k-point, among the states within 0.1 eV of the edge.", "Spin–orbit coupling on its heavy atoms can change the masses markedly.", "The moments are held in their order, which a real crystal may have lost at 300 K. Another order, even of nearly the same energy, can halve or double a heavy mass.", "Values are capped at 50 mₑ. A heavier mass is only rough, and the interpolation's noise can make it far too light.", "The remaining notes are on the crystal's structure and ground state.", "Without a U, the gap in r²SCAN+rVV10 of a compound with moments on an open d shell can be several times too narrow.", "r²SCAN+rVV10 can choose the wrong magnetic order, or give one to a crystal that really has none."], "caution": "Some of these results are doubtful; see the notes after them.", "structure": {"cell": {"a": 6.601, "b": 6.829, "c": 8.917, "alpha": 74.45, "beta": 71.37, "gamma": 64.48}, "sites": [["Tl", "2i", 0.3796, 0.3938, 0.3146], ["Hg", "1a", 0, 0, 0], ["Tc", "1b", 0, 0, 0.5], ["Cl", "2i", 0.1458, 0.6284, 0.6153], ["Cl", "2i", 0.1859, 0.6282, 1.0004], ["Cl", "2i", 0.2098, 0.0826, 0.6284], ["Cl", "2i", 0.3106, 0.932, 0.2701]], "relaxed_in": "r²SCAN+rVV10", "starting_structure": "a calculated one from the Alexandria database"}, "values": {"electron_mass_mₑ": 18, "electron_masses_by_direction_mₑ": {"at 6° from [1−10]": 9.5, "at 17° from the normal to the ab plane": 24, "at 14° from [111]": "over 50"}, "electron_density_of_states_mass_mₑ": 9.0, "effective_density_of_conduction_states_at_300_K_per_cm3": 6.8e+20, "distance_to_the_next_conduction_band_of_its_spin_eV": 0.0, "hole_mass_mₑ": 3.8, "hole_masses_by_direction_mₑ": {"along [1−10]": 1.4, "at 7° from [111]": 26, "at 19° from [10−1]": "over 50"}, "hole_density_of_states_mass_mₑ": 5.8, "effective_density_of_valence_states_at_300_K_per_cm3": 3.5e+20, "distance_to_the_next_valence_band_of_its_spin_eV": 0.03}, "ground_state": {"method": "r²SCAN+rVV10", "program": "dft", "energy_above_hull_meV_per_atom": 41, "magnetic_order": "antiferromagnetic"}, "notes_on_the_results": {"notes": ["Electrons: 9.53 mₑ at 6° from [1−10], 23.7 at 17° from the normal to the ab plane and 62 at 14° from [111], with a harmonic mean of 18.4. Their density-of-states mass, with all bands and valleys, is 9.00 mₑ. At the edge's own wavevector, the next band of its spin lies 0.04 eV higher. Among the states within 0.1 eV of the edge, that vertical distance falls to zero.", "Holes: 1.36 mₑ along [1−10], 26.4 at 7° from [111] and 54 at 19° from [10−1], with a harmonic mean of 3.80. Their density-of-states mass, with all bands and valleys, is 5.80 mₑ. At the edge's own wavevector, the next band of its spin lies 0.19 eV lower. Among the states within 0.1 eV of the edge, that vertical distance falls to about 0.03 eV.", "The magnetic cell is twice as large as the crystal's primitive cell. That folds the bands, so the next band can be the same one, brought from another wavevector."], "on_the_method": {"known_error": "We have no test on magnets or on bands as narrow as its electrons' and holes', whose masses depend strongly on the functional, and whose real carriers often hop as small polarons."}}, "run_times": {"this_property": ["r²SCAN+rVV10 single point with band energies, 5 runs (24 atoms, 72 k-points, spin-polarised): from 43 s (bands at 50 k-points) to 5.8 min (bands at 305 k-points) on 16 vCPUs, summing to 13 min.", "BoltzTraP2, band interpolation and Boltzmann transport (24 atoms, 16 bands, 356 irreducible k-points): 10 s on 4 vCPUs (AMD EPYC).", "Together these used 3.4 vCPU-hours."]}}